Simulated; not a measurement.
{"formula": "ScZr2Ir3", "space_group": "P4/mmm", "property": "optical response and colour of a metal", "method": {"name": "r²SCAN", "program": "dft", "known_error": "In our tests on 21 metals, its reflectance near 633 nm missed the measured one by 4 percentage points in the median, but by 19 to 28 in copper, TiN and AuAl₂, and in an earlier test by 38 in VN."}, "notes": ["The spectrum is that of independent particles, without local fields or spin–orbit coupling. The free electrons' damping isn't calculated, but taken as 0.1 eV. The transitions between bands are smeared by 0.1 eV, and their lifetimes, which would smooth peaks and dips, are left out.", "A reflectance is a flat surface's at normal incidence, and the colour is that of its mirror reflection in daylight. They and ε are means over polarisations. The film is free-standing and has that mean ε, and the sunlight is AM1.5G. The sphere is far smaller than the wavelength, and a value for a range is a mean over photon energy. The dip is the lowest clear local minimum from 390 to 750 nm, and its place is only rough.", "The lowest plasmon is taken as the first energy at which ε₁ rises through zero with an ε₂ under 2, or under 5 if that zero is sharp. The strongest peak of energy loss can lie far higher. Over 8 eV ε₁ often grazes zero, so the plasmon can be many eV wide, and another zero could have counted. Its energy hasn't been tested against measurement."], "values": {"unscreened_plasma_energy_of_free_electrons_eV": 6.18, "least_unscreened_plasma_energy_over_polarisations_eV": 4.05, "polarisation_of_plasmon_and_onset": "across c", "lowest_plasmon_eV": 11.66, "interband_onset_eV": null, "reflectance_percent": {"450 nm": 40, "550 nm": 40, "633 nm": 58, "650 nm": 61}, "permittivity_at_633_nm": {"ε1": -4.2, "ε2": 14}, "dip_in_reflectance": {"wavelength_nm": 510, "reflectance_percent": 36}, "interband_ε2": {"0.5 eV": 36, "0.75 eV": 27, "1 eV": 23, "1.25 eV": 19, "1.5 eV": 19, "2 eV": 12, "3 eV": 13, "5 eV": 13}, "plasmonic_quality_−ε1/ε2_at_633_nm": 0.31, "colour_CIELAB": {"L*": 72, "a*": 13, "b*": 5, "C*": 13}, "sunlight_absorbed_by_an_opaque_piece_percent": 39, "daylight_through_a_10_nm_film_percent": 37, "width_of_hyperbolic_range_eV": 0.0, "absorption_of_a_small_sphere_in_water_um2_per_um3": {"400 to 700 nm": 17, "700 to 1350 nm": 4.8}, "mean_interband_ε2_from_800_to_2500_nm": 24}, "structure": {"cell": {"a": 3.351, "c": 9.343}, "sites": [["Sc", "1a", 0, 0, 0], ["Zr", "2g", 0, 0, 0.3302], ["Ir", "1d", 0.5, 0.5, 0.5], ["Ir", "2h", 0.5, 0.5, 0.167]], "relaxed_in": "r²SCAN", "starting_structure": "a calculated one from the Alexandria database"}, "ground_state": {"method": "r²SCAN", "program": "dft", "energy_above_hull_meV_per_atom": 76, "magnetic_order": "none"}, "notes_on_the_results": {"notes": ["The free electrons' plasma energy is 6.18 eV (7.0 across c and 4.1 along c). The plasmon is given for light polarised across c, where the crystal conducts best. That polarisation's ε₁ first rises through zero at 2.23 eV, but with an ε₂ of 6.9 that is too damped to count as a plasmon. The lowest zero that is sharp, or has little loss, is the plasmon at 11.66 eV.", "Up to 8 eV, the mean ε₂ of the transitions between bands has a local peak of 20 at 4.2 eV. For light polarised across c, the ε₂ of the transitions between bands is already over 1 at 0.3 eV, the lowest energy that is looked at, so no onset is given. A clear window, in which it stays under 1 just above the plasmon, is looked for only where the plasmon lies under 5 eV.", "Between 0.5 and 5 eV, a small sphere of it in water absorbs with its most prominent peak at 2.11 eV, where its cross-section for each volume is 24 μm² per μm³ and ε is −2.2 + 7.1i for the polarisation that absorbs most. By 5 eV that cross-section has risen further, to 42. The sphere's plasmon needs ε₁ near −3.5 and a small ε₂.", "From 0.96 eV to 1.82 eV, ε₁ is negative for one polarisation and positive for another, and that is the widest of several such stretches. But to count as hyperbolic it has to be larger in size than ε₂ in both, and no such range is 0.05 eV wide. Within that stretch it comes nearest at 1.46 eV, where ε is −16 + 15i across c and 12 + 29i along c."]}, "run_times": {"this_property": ["r²SCAN single point with independent-particle optics (6 atoms, 588 k-points, 147-point k-mesh for the optics, 110 bands, k·p interpolation between the k-points): 42 s on 4 vCPUs (AMD EPYC)."]}}